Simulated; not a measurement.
{"formula": "Cd2OS", "space_group": "Cm", "property": "effective masses", "method": {"name": "r²SCAN without spin–orbit coupling or phonons, as the bare bands' conductivity masses, averaged over each edge's carriers at 300 K", "program": "The DFT code and BoltzTraP2 26.3.1"}, "notes": ["A carrier's mass is the harmonic mean over directions.", "The distance to the next band is the least at one k-point, among the states within 0.1 eV of the edge.", "The remaining notes are on the crystal's structure and ground state.", "The gap of an oxide of Zn, Cd, In or tetravalent Sn in r²SCAN is often half the real one."], "caution": "Some of these results are doubtful; see the notes after them.", "values": {"electron_mass_mₑ": 0.12, "electron_masses_by_direction_mₑ": {"along b": 0.12, "at 21° from the normal to the ab plane": 0.12, "at 21° from a": 0.13}, "electron_density_of_states_mass_mₑ": 0.11, "effective_density_of_conduction_states_at_300_K_per_cm3": 9.6e+17, "conduction_bottom_at": "Γ", "distance_to_the_next_conduction_band_eV": 2.41, "hole_mass_mₑ": 0.89, "hole_masses_by_direction_mₑ": {"along b": 0.33, "at 4° from the normal to the ab plane": 3.8, "at 4° from a": 17}, "hole_density_of_states_mass_mₑ": 2.2, "effective_density_of_valence_states_at_300_K_per_cm3": 8.4e+19, "valence_top_at": "Γ", "distance_to_the_next_valence_band_eV": 0.14}, "structure": {"cell": {"a": 12.881, "b": 3.899, "c": 6.564, "beta": 102.65}, "sites": [["Cd", "2a", 0, 0, 0], ["Cd", "2a", 0.2127, 0, 0.697], ["Cd", "2a", 0.4479, 0, 0.4121], ["Cd", "2a", 0.7349, 0, 0.1439], ["O", "2a", 0.1714, 0, 0.003], ["O", "2a", 0.9079, 0, 0.2484], ["S", "2a", 0.4148, 0, 0.7768], ["S", "2a", 0.6493, 0, 0.4601]], "relaxed_in": "r²SCAN", "starting_structure": "a calculated one from the Alexandria database"}, "ground_state": {"method": "r²SCAN", "program": "dft", "energy_above_hull_meV_per_atom": 82, "magnetic_order": "none"}, "notes_on_the_results": {"notes": ["The gap of these bands, 0.56 eV, is well under HSE06's with spin–orbit coupling, 1.19, so a light band's mass is probably too light.", "The remaining notes are on the crystal's structure and ground state.", "Another structure of this formula, one from Alexandria in space group I-42d, lies 10 meV per atom below the crystal."], "on_the_method": {"known_error": "These bands' gap is far from HSE06's, which our tests don't cover, and a light band's mass can then be off by a factor of two or more."}}, "run_times": {"this_property": ["r²SCAN single point with band energies (8 atoms, 128 k-points, bands at 112 k-points): 24 s on 4 vCPUs (AMD EPYC).", "r²SCAN single point with band energies, 4 runs (8 atoms, 128 k-points): from 9 s (bands at 255 k-points) to 13 s (bands at 320 k-points) on 16 vCPUs (AMD EPYC), summing to 46 s.", "BoltzTraP2, band interpolation and Boltzmann transport (8 atoms, 5 bands, 553 irreducible k-points): 8 s on 4 vCPUs (Intel Xeon).", "Together these used 14 vCPU-minutes."]}}